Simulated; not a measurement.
{"formula": "Sr2Ni5Cu5", "space_group": "Pmmm", "property": "Bader charges", "method": {"name": "r²SCAN, with Bader's analysis of the density", "program": "our DFT code", "known_error": "In our tests on over 100 crystals, our DFT code's and VASP's mean charges of an element differed by 0.01 e in the median, and by about 0.3 e at most, in perchlorates, where our DFT code's match a calculation with all the electrons."}, "notes": ["A Bader charge is not an oxidation state: in a salt it's usually smaller, and in an alloy it also counts how the atoms share the space.", "Our own script averages the atoms' charges, and gives any maximum of the density on a bond between two like atoms of a non-metal or metalloid to those atoms.", "Electrons between the atoms, as in an electride, count as an atom's unless the density has a maximum there."], "caution": "The crystal's structure or ground state is in some doubt; see the notes after the results.", "values": {"mean_charges_e": {"Sr": 1.32, "Ni": -0.31, "Cu": -0.22}, "mean_basin_volumes_Å3": {"Sr": 16.6, "Ni": 14.8, "Cu": 13.8}}, "structure": {"cell": {"a": 3.939, "b": 5.053, "c": 8.856}, "sites": [["Sr", "1a", 0, 0, 0], ["Sr", "1g", 0, 0.5, 0.5], ["Ni", "1d", 0.5, 0, 0.5], ["Ni", "4v", 0.5, 0.2507, 0.2534], ["Cu", "1f", 0.5, 0.5, 0], ["Cu", "2q", 0, 0, 0.3325], ["Cu", "2r", 0, 0.5, 0.1737]], "relaxed_in": "r²SCAN", "starting_structure": "a calculated one from the Alexandria database"}, "ground_state": {"method": "r²SCAN", "program": "our DFT code", "energy_above_hull_meV_per_atom": 13, "magnetic_order": "antiferromagnetic", "kind_of_order_is_decided_in_this_method": false}, "notes_on_the_results": {"notes": ["The remaining notes are on the crystal's structure and ground state.", "The magnetic order is undecided, since the lowest states are too close to rank with confidence. DFT often gives a metal weak moments that the real one lacks, so this one's may not be real."]}, "run_times": {"this_property": ["Our DFT code, r²SCAN single point with Bader charges (24 atoms, 280 k-points, spin-polarised): 1.9 min on 16 vCPUs (AMD EPYC)."]}}